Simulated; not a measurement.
{"material": "amorphous Si₀.₉Mg₀.₁O₁.₉ on GaN", "family": "amorphous insulators on GaN and silicon carbide", "design": {"channel": "GaN", "host": "Si", "guest": "Mg", "share": 0.1, "nitrogen": 0}, "what": "one cell of amorphous Si₀.₉Mg₀.₁O₁.₉", "formula": "Mg4O76Si36", "method": "Quenched from the melt with the learned potential PET-MAD, which also gave the vibrations, and relaxed with its cell in r²SCAN (our DFT code). The gap with vibrations is from one snapshot, so its difference from the gap at rest is noisy. A gap is at Γ. It passes over one filled level for every 20 anions, and up to as many empty ones that are spread over fewer than ten atoms. The optical permittivity is from r²SCAN in VASP.", "check_against_measurements": {"summary": "Barriers for holes were compared with 18 photoemission values from three groups, mostly of simple oxides on GaN. A change of insulator within one group's values was 0.63 eV off, against 1.03 eV for predicting no change, but among the metal oxides alone it was hardly better than predicting no change. Barriers for electrons failed the same check (1.6 eV off, no better than no change), and oxynitrides, the interface's own dipole and the other properties are unchecked.", "properties": {"barrier for holes": {"bar": "missed, with an error in a change of 0.63 eV, where 0.5 was allowed and predicting no change gives 1.03", "least_change_taken_as_resolved": "0.65 eV"}}, "failed": {"barrier for electrons": "an error in a change of 1.63 eV, against a bar of 0.50 and 1.60 for predicting no change"}}, "known_limit": "Against 12 measured cases on GaN and SiC, ten of this method's conduction edges were within about 0.8 eV, as often high as low. MgO's was about 3 eV too low, and that of an oxide of Al and Ti 1.5 eV too high. So a change in the barrier for electrons between insulators was no better than predicting none.", "caveats": ["By our own rule, a cell is partly crystallised if its cations' strongest Bragg peak is over half a perfect crystal's. Glassy ones have 0.15 to 0.4 of it, and some lie between.", "The hybrid's gaps of these glasses can miss those of real films by about 2 eV either way. Silica's is 9.9 eV against a measured 8.9 (Afanas'ev and Stesmans, 2000), and MgO's barriers on GaN are 2.3 eV for holes and 0.1 for electrons, against a measured 1.2 and 2.8 (Supardan and colleagues, 2019)."], "quench_ps": 13.8, "partly_crystallised": false, "density_g_cm3": 2.327, "optical_permittivity_zz": 2.233, "gap_ev": {"r2scan": 4.642, "hse06": 5.74, "dielectric_dependent_pbe0": 8.521, "dielectric_dependent_pbe0_with_vibrations": 8.365}, "cations": {"Mg": {"anions_around": 4.5, "median_bond_angstrom": 2.014}, "Si": {"anions_around": 4.0, "median_bond_angstrom": 1.621}}, "largest_force_left_ev_angstrom": 0.02, "structure_from_learned_potential": {"lattice_angstrom": [[11.868, 0.0, 0.0], [0.0, 11.868, 0.0], [0.0, 0.0, 11.868]], "sites_fractional": [["O", 0.7515, 0.0877, 0.9442], ["O", 0.5826, 0.9553, 0.8708], ["O", 0.4106, 0.4978, 0.3759], ["O", 0.1986, 0.4668, 0.3296], ["O", 0.5278, 0.0087, 0.526], ["O", 0.5961, 0.1078, 0.7157], ["O", 0.284, 0.5946, 0.6143], ["Si", 0.9272, 0.6132, 0.4765], ["O", 0.6916, 0.1262, 0.2155], ["O", 0.1347, 0.9077, 0.4645], ["O", 0.7037, 0.4182, 0.7053], ["O", 0.515, 0.7169, 0.4906], ["O", 0.5521, 0.374, 0.5355], ["O", 0.3117, 0.5994, 0.198], ["Si", 0.2474, 0.5609, 0.7365], ["O", 0.2116, 0.6602, 0.8251], ["Si", 0.274, 0.7337, 0.9224], ["Si", 0.2162, 0.9698, 0.5559], ["O", 0.84, 0.6028, 0.3676], ["O", 0.3115, 0.2873, 0.8373], ["O", 0.8317, 0.9722, 0.177], ["Si", 0.5705, 0.267, 0.4528], ["Si", 0.4319, 0.0517, 0.4342], ["Si", 0.8913, 0.8306, 0.8724], ["Si", 0.5527, 0.6986, 0.6189], ["O", 0.7738, 0.3058, 0.1567], ["Si", 0.3237, 0.488, 0.2772], ["O", 0.1078, 0.2135, 0.4626], ["O", 0.3685, 0.6799, 0.0029], ["Si", 0.9176, 0.8689, 0.2158], ["Si", 0.0578, 0.371, 0.7579], ["Si", 0.0466, 0.8255, 0.0044], ["O", 0.9392, 0.9148, 0.5702], ["O", 0.6357, 0.9586, 0.0829], ["O", 0.4841, 0.7454, 0.1942], ["O", 0.1907, 0.2224, 0.2567], ["Mg", 0.5166, 0.8278, 0.3295], ["O", 0.7955, 0.2593, 0.8126], ["O", 0.799, 0.5753, 0.8059], ["O", 0.7915, 0.4278, 0.9489], ["Si", 0.8675, 0.021, 0.6146], ["O", 0.9315, 0.134, 0.5725], ["Si", 0.8, 0.6649, 0.7023], ["O", 0.1422, 0.47, 0.7344], ["O", 0.174, 0.3742, 0.0851], ["Mg", 0.8709, 0.1447, 0.18], ["O", 0.0182, 0.5126, 0.4614], ["O", 0.8271, 0.5308, 0.1371], ["O", 0.9303, 0.415, 0.7635], ["Si", 0.835, 0.1352, 0.8457], ["Si", 0.2047, 0.2446, 0.1249], ["Si", 0.8854, 0.6108, 0.2382], ["Mg", 0.8957, 0.583, 0.9373], ["O", 0.6609, 0.9067, 0.306], ["O", 0.9597, 0.1368, 0.9023], ["O", 0.0158, 0.3508, 0.3132], ["O", 0.5333, 0.5593, 0.6398], ["Si", 0.5757, 0.4289, 0.6581], ["O", 0.9821, 0.1377, 0.2877], ["O", 0.0744, 0.2626, 0.6802], ["Si", 0.0645, 0.1673, 0.5822], ["Si", 0.6288, 0.0746, 0.5847], ["O", 0.8693, 0.7408, 0.1989], ["O", 0.56, 0.3065, 0.13], ["O", 0.363, 0.3847, 0.1888], ["O", 0.1357, 0.059, 0.6247], ["Si", 0.691, 0.983, 0.2054], ["Si", 0.0072, 0.8625, 0.4637], ["O", 0.197, 0.1151, 0.8805], ["O", 0.4376, 0.1181, 0.8903], ["O", 0.7746, 0.8697, 0.9271], ["O", 0.418, 0.9834, 0.723], ["O", 0.465, 0.7658, 0.7003], ["Si", 0.7987, 0.4019, 0.8035], ["O", 0.5028, 0.3632, 0.7524], ["Si", 0.367, 0.8576, 0.7251], ["O", 0.8588, 0.6081, 0.5931], ["Si", 0.0717, 0.2255, 0.3305], ["O", 0.5049, 0.536, 0.1122], ["O", 0.4631, 0.189, 0.4194], ["Si", 0.6843, 0.9672, 0.9576], ["O", 0.3111, 0.1988, 0.0514], ["O", 0.9419, 0.7355, 0.9668], ["O", 0.8755, 0.7707, 0.7529], ["O", 0.0971, 0.1741, 0.0655], ["O", 0.4489, 0.3837, 0.9692], ["Si", 0.0659, 0.4745, 0.3378], ["O", 0.3249, 0.8398, 0.8533], ["O", 0.9554, 0.3513, 0.0729], ["Si", 0.3183, 0.176, 0.9154], ["O", 0.3108, 0.0469, 0.4993], ["Si", 0.0663, 0.4048, 0.0107], ["O", 0.6808, 0.7188, 0.6637], ["O", 0.7411, 0.9991, 0.5736], ["O", 0.8513, 0.037, 0.7512], ["O", 0.0415, 0.5242, 0.9645], ["O", 0.021, 0.8786, 0.1265], ["Si", 0.4212, 0.6496, 0.1295], ["Si", 0.6532, 0.2602, 0.2137], ["Si", 0.4674, 0.4055, 0.1017], ["Si", 0.0844, 0.1719, 0.9306], ["O", 0.9994, 0.7279, 0.4735], ["Mg", 0.4009, 0.5845, 0.5049], ["O", 0.9513, 0.8932, 0.3432], ["O", 0.6602, 0.1901, 0.5209], ["O", 0.6344, 0.3079, 0.3378], ["O", 0.1716, 0.7818, 0.0016], ["O", 0.0144, 0.5644, 0.2444], ["O", 0.0031, 0.9081, 0.8993], ["Si", 0.5088, 0.0444, 0.7998], ["Si", 0.4044, 0.3876, 0.8425], ["O", 0.4337, 0.9711, 0.3302], ["O", 0.0817, 0.315, 0.893], ["Si", 0.8304, 0.4045, 0.0798], ["O", 0.2652, 0.8681, 0.6343], ["O", 0.3475, 0.5033, 0.8102]]}, "structure_after_r2scan": {"lattice_angstrom": [[12.047, 0.217, 0.012], [0.217, 11.915, -0.1], [0.012, -0.1, 11.558]], "sites_fractional": [["O", 0.8012, 0.0829, 0.9752], ["O", 0.6291, 0.9928, 0.863], ["O", 0.3999, 0.4867, 0.4006], ["O", 0.1951, 0.4558, 0.3359], ["O", 0.5256, 0.0056, 0.5173], ["O", 0.5872, 0.1232, 0.6965], ["O", 0.2595, 0.6152, 0.6079], ["Si", 0.9284, 0.6141, 0.4812], ["O", 0.688, 0.1308, 0.2138], ["O", 0.1436, 0.8964, 0.4774], ["O", 0.7138, 0.4149, 0.7076], ["O", 0.5049, 0.7217, 0.4895], ["O", 0.554, 0.3624, 0.549], ["O", 0.3123, 0.5956, 0.2193], ["Si", 0.233, 0.5687, 0.7303], ["O", 0.2117, 0.6606, 0.8351], ["Si", 0.2769, 0.7319, 0.9329], ["Si", 0.2167, 0.971, 0.5677], ["O", 0.8434, 0.6091, 0.3685], ["O", 0.3276, 0.2861, 0.8228], ["O", 0.8245, 0.9659, 0.1919], ["Si", 0.5592, 0.2666, 0.449], ["Si", 0.4218, 0.0561, 0.4361], ["Si", 0.9007, 0.8324, 0.8637], ["Si", 0.5546, 0.6983, 0.6161], ["O", 0.7631, 0.3118, 0.1545], ["Si", 0.3205, 0.48, 0.2935], ["O", 0.087, 0.1878, 0.4522], ["O", 0.3639, 0.6674, 0.0151], ["Si", 0.9196, 0.8665, 0.2163], ["Si", 0.0548, 0.3776, 0.7522], ["Si", 0.051, 0.8277, 0.9987], ["O", 0.9441, 0.9197, 0.5672], ["O", 0.6417, 0.9648, 0.0832], ["O", 0.4755, 0.7431, 0.2063], ["O", 0.183, 0.2059, 0.2515], ["Mg", 0.5076, 0.8373, 0.336], ["O", 0.7952, 0.2407, 0.8194], ["O", 0.7873, 0.613, 0.8166], ["O", 0.7823, 0.4256, 0.9442], ["Si", 0.8641, 0.0179, 0.618], ["O", 0.9221, 0.1366, 0.5933], ["Si", 0.795, 0.6825, 0.702], ["O", 0.1261, 0.4838, 0.7316], ["O", 0.1622, 0.3663, 0.0921], ["Mg", 0.8585, 0.134, 0.1531], ["O", 0.0138, 0.5066, 0.4656], ["O", 0.829, 0.5301, 0.1348], ["O", 0.9241, 0.4075, 0.7698], ["Si", 0.8558, 0.1234, 0.8505], ["Si", 0.2004, 0.2353, 0.1191], ["Si", 0.89, 0.6092, 0.2367], ["Mg", 0.8881, 0.5889, 0.9388], ["O", 0.6466, 0.9168, 0.3149], ["O", 0.9873, 0.1365, 0.8591], ["O", 0.0141, 0.3448, 0.3111], ["O", 0.5497, 0.5606, 0.6369], ["Si", 0.5847, 0.431, 0.6649], ["O", 0.9712, 0.1381, 0.2603], ["O", 0.0758, 0.2744, 0.6641], ["Si", 0.054, 0.1643, 0.583], ["Si", 0.6269, 0.0736, 0.5685], ["O", 0.8788, 0.7381, 0.1938], ["O", 0.5546, 0.3026, 0.1115], ["O", 0.3635, 0.3801, 0.1999], ["O", 0.1278, 0.0594, 0.632], ["Si", 0.6869, 0.9872, 0.2142], ["Si", 0.0176, 0.8561, 0.4677], ["O", 0.2181, 0.1175, 0.8609], ["O", 0.4523, 0.1213, 0.8917], ["O", 0.791, 0.8668, 0.9385], ["O", 0.4486, 0.9659, 0.7377], ["O", 0.4617, 0.7504, 0.707], ["Si", 0.7988, 0.377, 0.8072], ["O", 0.5205, 0.3811, 0.7745], ["Si", 0.3779, 0.8548, 0.7395], ["O", 0.8568, 0.6115, 0.5973], ["Si", 0.06, 0.2141, 0.3177], ["O", 0.5035, 0.5304, 0.1297], ["O", 0.4498, 0.1929, 0.4275], ["Si", 0.7117, 0.9743, 0.9671], ["O", 0.3126, 0.2025, 0.0457], ["O", 0.9589, 0.7341, 0.9518], ["O", 0.8748, 0.7891, 0.7361], ["O", 0.1038, 0.166, 0.0465], ["O", 0.417, 0.4054, 0.9751], ["Si", 0.0642, 0.4654, 0.3401], ["O", 0.3346, 0.8349, 0.8692], ["O", 0.946, 0.3381, 0.0618], ["Si", 0.3313, 0.1794, 0.907], ["O", 0.3076, 0.0491, 0.5124], ["Si", 0.058, 0.3971, 0.0119], ["O", 0.6786, 0.7347, 0.6504], ["O", 0.7413, 0.9994, 0.5709], ["O", 0.8447, 0.0203, 0.7598], ["O", 0.0279, 0.5168, 0.9706], ["O", 0.0128, 0.8856, 0.1193], ["Si", 0.4172, 0.6437, 0.1455], ["Si", 0.6448, 0.2637, 0.2058], ["Si", 0.4597, 0.4055, 0.1062], ["Si", 0.1027, 0.1718, 0.9083], ["O", 0.0044, 0.7231, 0.4805], ["Mg", 0.3845, 0.6059, 0.5064], ["O", 0.9674, 0.8865, 0.3424], ["O", 0.657, 0.1789, 0.4905], ["O", 0.6081, 0.3156, 0.3288], ["O", 0.1765, 0.7892, 0.0115], ["O", 0.0154, 0.5555, 0.2437], ["O", 0.0092, 0.9096, 0.8908], ["Si", 0.5277, 0.0532, 0.7963], ["Si", 0.4023, 0.3957, 0.8384], ["O", 0.4174, 0.9787, 0.326], ["O", 0.0915, 0.3167, 0.8849], ["Si", 0.8256, 0.4028, 0.0771], ["O", 0.2737, 0.8804, 0.6544], ["O", 0.3389, 0.4974, 0.7795]]}, "run_times": ["r²SCAN and HSE06 on the channel's crystal in our DFT code (4 atoms): 11 s on 16 vCPUs (Intel Xeon).", "melt, quench and vibrations of the glass with PET-MAD, 6 runs (116 atoms): 1,085 to 1,237 s each on 4 vCPUs (Intel Xeon).", "r²SCAN relaxation of the glass in our DFT code, 6 runs (116 atoms): 180 to 485 s each on 16 vCPUs (AMD EPYC, Intel Xeon).", "levels of the glass in our DFT code, once with HSE06 and twice with dielectric-dependent PBE0, 6 runs (116 atoms): 208 to 313 s each on 16 vCPUs (AMD EPYC).", "melt and quench of the insulator on the channel with PET-MAD, 10 runs (299 atoms): 1,183 to 1,968 s each on 16 vCPUs (AMD EPYC).", "r²SCAN relaxation of the stack in our DFT code, 10 runs (389 atoms): 320 to 684 s each on 16 vCPUs (AMD EPYC)."]}